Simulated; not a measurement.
{"formula": "NiMn2Ti3(PO4)6", "space_group": "R3", "property": "orbital make-up of the electronic states", "method": {"name": "r²SCAN+U (U = 2.4 eV on Ni, 1.7 eV on Mn and 1.4 eV on Ti), with Löwdin's projections of the states", "program": "our DFT code", "known_error": "In our tests on eleven compounds of Cr to Ni, VASP's U, which acts on other orbitals than our DFT code's, gave the d states 1 to 9 points more of the valence edge, in one made the lowest empty state another band's, and moved the d states' centre up by up to 0.4 eV and the anion's p down by up to 0.6 in the five where those were compared, while another choice of orbitals often changes a share by 10 to 60% of itself."}, "notes": ["Our DFT code projects the states on free atoms' orbitals, made orthogonal by Löwdin's method, and our own script averages over energy, so counts and shares are approximate.", "A shell's centre is the mean energy of the middle 80% of its filled states, over all its element's atoms, and its marks are the means around their 10% and 90% points. Its count includes its share of the bonds, so a formally empty shell has one too.", "What a shell has below the lowest energy that is counted, as in the 2s bands of N, O and F, is left out, so its count can be short.", "Energies are from the valence-band top, and states are counted down to −12 eV. A shell may have gaps between its marks, so its centre is a mean and needn't be a level. Weight in a distant band can pull a mark far out, and the centre too.", "The U lowers the filled states of the shell that it acts on and raises the empty ones, so these figures depend on its size.", "The shares of the highest filled and the lowest empty state are means over any states that are degenerate with them. Those within 0.3 eV can differ, since a flatter band nearby can outweigh that state.", "The rest of the states lies in shells that aren't named, such as most elements' outer s, or in no orbital, as between the atoms. Most metals' empty p shells aren't projected on, so their neighbours' counts and shares take in part of that weight.", "The remaining notes are on the crystal's structure and ground state.", "In our tests on oxides, the gap in r²SCAN with a U missed measured ones by 0.5 eV on average, and was about as often too wide as too narrow.", "r²SCAN+U can choose the wrong magnetic order, or give one to a crystal that really has none."], "caution": "The crystal's structure or ground state is in some doubt; see the notes after the results.", "values": {"filled_shells": {"Ni 3d": {"electrons_per_atom": 8.2, "centre_eV": -1.89, "lower_mark_eV": -4.9, "upper_mark_eV": -0.3}, "Mn 3d": {"electrons_per_atom": 5.1, "centre_eV": -2.08, "lower_mark_eV": -4.5, "upper_mark_eV": -0.4}, "Ti 3d": {"electrons_per_atom": 1.9, "centre_eV": -4.63, "lower_mark_eV": -7.9, "upper_mark_eV": -1.8}, "P 3p": {"electrons_per_atom": 1.0, "centre_eV": -5.76, "lower_mark_eV": -7.0, "upper_mark_eV": -2.7}, "O 2p": {"electrons_per_atom": 5.0, "centre_eV": -3.56, "lower_mark_eV": -7.2, "upper_mark_eV": -1.0}}, "shares_within_0.3_eV_of_the_valence_band_top_percent": {"O 2p": 49, "Ni 3d": 23, "Mn 3d": 23, "Ti 3d": 1, "P 3p": 1, "the rest": 3}, "shares_within_0.3_eV_of_the_conduction_band_bottom_percent": {"Ti 3d": 82, "O 2p": 11, "P 3p": 2, "the rest": 4}, "shares_of_the_highest_filled_state_percent": {"O 2p": 52, "Mn 3d": 41, "Ni 3d": 3, "Ti 3d": 1, "the rest": 3}, "shares_of_the_lowest_empty_state_percent": {"Ti 3d": 85, "O 2p": 8, "P 3p": 1, "the rest": 6}, "other_spins_edge_below_the_valence_band_top_eV": 0.25, "other_spins_edge_above_the_conduction_band_bottom_eV": 0.0, "top_and_bottom_have_opposite_spins": true}, "structure": {"cell": {"a": 8.566, "c": 20.934}, "sites": [["Ni", "3a", 0, 0, 0.0019], ["Mn", "3a", 0, 0, 0.1403], ["Mn", "3a", 0, 0, 0.6426], ["Ti", "3a", 0, 0, 0.2872], ["Ti", "3a", 0, 0, 0.4977], ["Ti", "3a", 0, 0, 0.7906], ["P", "9b", 0.0003, 0.2932, 0.8961], ["P", "9b", 0.0028, 0.7085, 0.3935], ["O", "9b", -0.0006, 0.1879, 0.8355], ["O", "9b", 0.0035, 0.8117, 0.3331], ["O", "9b", 0.0224, 0.8256, 0.4518], ["O", "9b", 0.0048, 0.1771, 0.5616], ["O", "9b", 0.0292, 0.8339, 0.069], ["O", "9b", 0.1362, 0.4587, 0.6231], ["O", "9b", 0.1736, 0.4804, 0.8888], ["O", "9b", 0.1709, 0.6868, 0.3884]], "relaxed_in": "r²SCAN+U (U = 2.4 eV on Ni, 1.7 eV on Mn and 1.4 eV on Ti)", "starting_structure": "a calculated one from the Materials Project"}, "ground_state": {"method": "r²SCAN+U", "program": "our DFT code", "energy_above_hull_meV_per_atom": 12, "magnetic_order": "ferromagnetic", "kind_of_order_is_decided_in_this_method": false}, "notes_on_the_results": {"notes": ["The remaining notes are on the crystal's structure and ground state.", "The magnetic order is undecided, since the lowest states are too close to rank with confidence."]}, "run_times": {"this_property": ["Our DFT code, r²SCAN+U single point with density of states (36 atoms, 4×4×4 k-mesh, 8×8×8 k-mesh for the density of states, spin-polarised): 5.2 min on 16 vCPUs (AMD EPYC)."]}}